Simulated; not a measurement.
{"formula": "ScInF6", "space_group": "R-3", "property": "surface energy and band edges", "of": {"face": "(1 0 -1 4)", "termination": "2 F, with ScInF2 at 1.14 Å beneath it as cut"}, "method": {"name": "r²SCAN on a slab, with HSE06 for the band edges that are marked so", "program": "dft", "known_error": "In our tests on ten faces, ionisation energies were on average 0.4 eV off in HSE06 and 0.8 in r²SCAN, and up to 1.1 and 1.7 too low (MgO), and seven faces' affinities 0.3 and 0.4 eV off on average, and up to 0.9 and 1.2; the surface energy is untested."}, "notes": ["The band edges are the crystal's own, and leave out the face's states in the gap.", "The cut breaks 4.7 In–F (2.07 Å) and 4.7 Sc–F (2.02 Å) bonds per nm², for the two new faces together.", "The slab is bare and stoichiometric. A learned potential (PET-OMat) chose its cut and starting positions, from which r²SCAN relaxed it, with its middle held. A reconstruction may have been missed.", "The remaining notes are on the crystal's structure and ground state.", "The gap of a halide in r²SCAN is typically 25 to 35% too narrow, by our tests."], "caution": "Some of these results are doubtful; see the notes after them.", "structure": {"cell": {"a": 5.452, "c": 14.249}, "sites": [["Sc", "3a", 0, 0, 0], ["In", "3b", 0, 0, 0.5], ["F", "18f", 0.0052, 0.4027, 0.7487]], "relaxed_in": "r²SCAN", "starting_structure": "a calculated one, made by putting other elements into a structure from the Materials Project or the Crystallography Open Database and relaxing it with the learned potential PET-OMat", "slab": {"atoms": 48, "thickness_A": 17.1, "surface_cell": {"a": 5.45, "b": 7.89, "gamma": 90.0}}}, "values": {"surface_energy_J_per_m2": 0.89, "ionisation_energy_eV": 11.77, "electron_affinity_eV": 4.86, "ionisation_energy_hse06_eV": 12.98, "electron_affinity_hse06_eV": 4.61, "gap_at_face_eV": 5.38, "filled_surface_states_above_valence_top_eV": 1.53, "tensile_surface_stress_averaged_over_directions_N_per_m": 0.0, "outer_atoms_move_out_from_slab_middle_A": {"F": 0.38}}, "ground_state": {"method": "r²SCAN", "program": "dft", "energy_above_hull_meV_per_atom": 1, "magnetic_order": "none"}, "notes_on_the_results": {"notes": ["The gap is wider than any in our tests, so the band edges may be off by more than in those."]}, "run_times": {"this_property": ["The learned potential PET-OMat, first guess at the structure, which DFT may not use (8 atoms): 10 s on 4 vCPUs (AMD EPYC).", "The learned potential PET-OMat, screening and relaxations of candidate slabs, 3 runs (at most 128 atoms): from 99 s (1 face) to 7.8 min (13 faces) on 16 vCPUs, summing to 12 min.", "r²SCAN relaxation in a fixed cell (24 atoms, 9 k-points, cell with vacuum, 6 steps): 46 s on 4 vCPUs (Intel Xeon 6975P-C).", "r²SCAN relaxation in a fixed cell, 4 runs (cell with vacuum): from 15 s (40 atoms, 9 k-points, 5 steps) to 29 s (48 atoms, 9 k-points, 7 steps) on 16 vCPUs (AMD EPYC), summing to 91 s.", "r²SCAN single point, 6 runs: from 7 s (8 atoms, 112 k-points) to 41 s (24 atoms, 16 k-points, cell with vacuum) on 4 vCPUs, summing to 1.8 min.", "r²SCAN single point, 4 runs (cell with vacuum): from 12 s (32 atoms, 12 k-points) to 18 s (48 atoms, 12 k-points) on 16 vCPUs (AMD EPYC), summing to 59 s.", "r²SCAN single point with band energies, 2 runs (cell with vacuum): 35 s (48 atoms, 12 k-points, bands at 29 k-points) and 39 s (40 atoms, 16 k-points, bands at 38 k-points) on 16 vCPUs (AMD EPYC).", "r²SCAN single point with band energies, 2 runs (8 atoms, bands at 1 k-point): 4 s (50 k-points) and 4 s (4×4×4 k-mesh) on 4 vCPUs (AMD EPYC).", "HSE06 single point with band energies (8 atoms, 50 k-points, bands at 1 k-point): 6 s on 16 vCPUs (AMD EPYC).", "HSE06 single point, 2 runs (cell with vacuum): 27 s (24 atoms, 9 k-points) and 39 s (32 atoms, 6 k-points) on 16 vCPUs (AMD EPYC).", "Together these used 4.7 vCPU-hours.", "These runs were for 3 cuts of its faces together."]}}